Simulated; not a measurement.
{"what": "the Ge 2p XPS line, atom by atom", "series": ["the Ge 2p line in this stack, by the atom's bonds and depth, with typical atoms of the commonest and the most unlike bondings", "the core lines of HfO₂/SiO₂ on Si(001) and of stacks of the same bonding, by the channel's share of Ge"], "stack": "HfO₂/SiO₂ on Si₀.₇₅Ge₀.₂₅(001)", "model": "The clean cell has 289 atoms and is 10.9 × 10.9 Å in the plane. It repeats 16 Å of Si₀.₇₅Ge₀.₂₅, 6 Å of amorphous SiO₂, 10 Å of amorphous HfO₂ and 6 Å of amorphous SiO₂, with no vacuum. The cell is a periodic stack of 16 Å of Si₀.₇₅Ge₀.₂₅(001), at Si's r²SCAN lattice in the plane, and 10 Å of amorphous HfO₂, of about 9.5 g/cm³, with 6 Å of amorphous SiO₂ between them on each side. The alloy is ordered, and its outermost plane on each face is all Si. The channel's two faces have 24 Si–O and 4 Si–H bonds, and 2 Si–Si between their own atoms. The film has just enough oxygen to close every shell. The learned potentials NEP89 and PET-MAD melted the film and cooled it over about 160 ps, with restraints that kept the faces' chosen bonds, the layers and a small dipole, and kept it from crystallising. It was chosen from several such quenches for a clean gap and a weak field in the channel, in r²SCAN, as HfO₂/SiO₂ on Si(001), whose elements were then changed. r²SCAN made and undid 12 defects in it, to let it settle, and relaxed its atoms and its period. A real interface has many local structures, and this is only one model.", "method": "XPS binding energies by ΔSCF in VASP 6.6.1, with plane waves to 420 eV and PAW potentials, in the screened hybrid HSE06, the meta-GGA r²SCAN and the GGA PBEsol, each self-consistent. A binding energy is the total energy with one core electron taken from one atom, less the ground state's, with the atoms held. The valence electrons relax about the hole. The hole is spherical and has no spin, and the other core electrons are frozen, so there are no multiplets, spin–orbit splittings, satellites or widths. The structures were relaxed beforehand in our DFT code's HSE06. The runs have the one k-point (¼, ¼, ¼). The electron leaves the cell, and the hole's periodic images are removed by this study's own solution of Komsa and Pasquarello's model, with the layers' calculated optical permittivities. That leaves a lone hole at its nearest interface, with the thick layer on each side going on for ever, and with any layer of under 8.5 Å between them as it is. No layer has free carriers. The PAW files are Ge_d_GW, H, Hf_sv_GW, O and Si_GW. VASP's warning from BRMIX comes once, as a charged cell's run starts from neutral atoms' densities, and is harmless there. Where mixing didn't settle, a run went on by direct minimisation, and any error from FEXCP is that first try's.", "known_errors": "Against measurements, this study's HSE06 values (r²SCAN's at metals) were off on average by 0.32 eV (28.4%) in 55 shifts of atoms at interfaces or defects (with the right sign in 50 of the 51 of 0.3 eV or more), 0.33 eV (12.1%) in 16 shifts between layers (with the right sign in 16 of the 16 of 0.3 eV or more) and 0.42 eV (42% of a typical shift of 1 eV) in 38 lines counted from another element's or from a metal's Fermi level. Our marks are 25% with nine right signs in ten for each of the first two groups, and 0.5 eV for the third. By those, the first misses. Without GeO₂'s values, whose miss led us to change Ge's PAW file, the first group was 0.29 eV (26.6%) off, and the first misses. 49 more measured values have no calculated one. A measured peak's assignment to a bonding is itself often inferred, and some were measured on another shell, as Ga's and Ge's 3d. Of the shifts in the first two groups, Ge's 5 were 0.70 eV (39%) off, too small. As a test of the frozen core, HSE06's shifts between gas molecules were set against all-electron ΔSCF in PySCF: Ge 2p was, on average over 4 shifts, 0.04 eV (1%) too large. In r²SCAN, a cell of twice the area moved six shifts in three clean stacks by up to 0.04 eV (4% of a shift of 1 eV), and a 4 × 4 mesh of k-points by up to 0.01. A shift between two layers includes this model's interface dipole. Its error can only be judged from the band offsets, which have the functional's own error too. In our DFT code's HSE06 its barrier for holes from amorphous HfO₂ into amorphous SiO₂, as a mean over its interfaces, is 0.54 eV (53%) under the median of 2 laboratories' measurements.", "conventions": "A shift is positive where the binding energy is higher, and counts from a layer's mean line in the clean stack: Ge 2p from that of the Si₀.₇₅Ge₀.₂₅. A mean line is that of the layer's regular inner atoms, with their mean initial state and the mean screening of up to three of them. A shift's initial-state part is that of the core's Kohn–Sham level in the ground state, and its final-state part is the rest, which comes from how the hole is screened. Each binding energy is calculated as a difference from the same line in a gas. A shift uses no measured value. The valence edge of Si₀.₇₅Ge₀.₂₅ is its bulk's, at the layer's middle in the clean stack, in each functional's own bands, and a crystal's includes spin–orbit coupling. Its distance from this cell's last filled level is our DFT code's, with r²SCAN's for PBEsol. A measurement from the Fermi level is higher by that level's height over the edge. An IAO charge is an atom's charge in our DFT code's intrinsic atomic orbitals, in HSE06, without the hole. Atoms keep their numbers in the clean stack. A depth counts from the plane that divides two layers, which an interface's own atoms can lie on either side of. Interface 1 is the upper (001) face of Si₀.₇₅Ge₀.₂₅ under SiO₂. Interface 2 is the first interface of SiO₂ with HfO₂. Interface 3 is the second interface of SiO₂ with HfO₂. Interface 4 is the lower (001) face of Si₀.₇₅Ge₀.₂₅ under SiO₂.", "mean_lines": [{"line": "Ge 2p", "layer": "Si₀.₇₅Ge₀.₂₅", "inner_atoms": 16, "of_which_a_hole_counts_in_the_mean": 1, "shift_eV": "the zero", "Ge 2p binding energy from the valence edge of Si₀.₇₅Ge₀.₂₅, less that of gaseous GeH₄ from the vacuum, eV": {"HSE06": -7.98, "r²SCAN": -7.84, "PBEsol": -7.61}, "standard_deviation_of_their_initial_state_shifts_in_PBEsol_eV": 0.04, "slope_of_the_layer's_initial_state_shifts_along_z_in_PBEsol_eV_per_nm": 0.04, "part of the line that is screening by the other layers, in the continuum model, eV": 0.02}], "atoms_with_a_hole": [{"atom": "Ge51", "place": "7.3 Å into the Si₀.₇₅Ge₀.₂₅ from interface 1", "bonds_angstrom": {"Si57": 2.375, "Si42": 2.388, "Ge43": 2.414, "Ge60": 2.424}, "iao_charge": -0.05, "Ge 2p shift, eV": {"HSE06": -0.01, "r²SCAN": -0.01, "PBEsol": 0.0}, "parts_of_PBEsol's_shift_eV": {"initial_state": 0.02, "final_state": -0.02}}, {"atom": "Ge62", "place": "5.9 Å into the Si₀.₇₅Ge₀.₂₅ from interface 1", "bonds_angstrom": {"Si70": 2.364, "Si54": 2.386, "Si69": 2.405, "Ge53": 2.419}, "iao_charge": -0.07, "Ge 2p shift, eV": {"HSE06": 0.01, "r²SCAN": 0.0, "PBEsol": 0.01}, "parts_of_PBEsol's_shift_eV": {"initial_state": 0.01, "final_state": 0.0}}, {"atom": "Ge81", "place": "2.0 Å into the Si₀.₇₅Ge₀.₂₅ from interface 1", "bonds_angstrom": {"Si90": 2.334, "Si91": 2.339, "Si76": 2.352, "Ge73": 2.397}, "iao_charge": -0.23, "Ge 2p shift, eV": {"HSE06": -0.26, "r²SCAN": -0.25, "PBEsol": -0.24}, "parts_of_PBEsol's_shift_eV": {"initial_state": -0.3, "final_state": 0.06}}, {"atom": "Ge10", "place": "1.7 Å into the Si₀.₇₅Ge₀.₂₅ from interface 4", "bonds_angstrom": {"Si4": 2.356, "Si19": 2.402, "Si18": 2.414, "Si1": 2.417}, "iao_charge": -0.21, "Ge 2p shift, eV": {"HSE06": 0.02, "r²SCAN": 0.01, "PBEsol": 0.01}, "parts_of_PBEsol's_shift_eV": {"initial_state": -0.08, "final_state": 0.09}}, {"atom": "Ge46", "place": "7.3 Å into the Si₀.₇₅Ge₀.₂₅ from interface 4", "bonds_angstrom": {"Si40": 2.377, "Si37": 2.382, "Si55": 2.384, "Si54": 2.388}, "iao_charge": -0.09, "Ge 2p shift, eV": {"HSE06": -0.01, "r²SCAN": -0.01, "PBEsol": -0.01}, "parts_of_PBEsol's_shift_eV": {"initial_state": -0.01, "final_state": 0.0}}], "agreement_of_the_functionals_on_those_shifts": {"margin": 0.1, "all methods": {"on_each_atom's_sign": {"agree": 1, "disagree": 0, "too_close_to_tell": 4}, "on_each_pair's_order": {"agree": 4, "disagree": 0, "too_close_to_tell": 6}}, "r²SCAN against HSE06": {"on_each_atom's_sign": {"agree": 1, "disagree": 0, "too_close_to_tell": 4}, "on_each_pair's_order": {"agree": 4, "disagree": 0, "too_close_to_tell": 6}, "mean_difference": -0.002, "mean_absolute_difference_as_percent_of_the_mean_size": null, "mean_absolute_difference_in_changes_between_atoms_as_percent_of_their_mean_size": 8.6}, "PBEsol against HSE06": {"on_each_atom's_sign": {"agree": 1, "disagree": 0, "too_close_to_tell": 4}, "on_each_pair's_order": {"agree": 4, "disagree": 0, "too_close_to_tell": 6}, "mean_difference": 0.004, "mean_absolute_difference_as_percent_of_the_mean_size": null, "mean_absolute_difference_in_changes_between_atoms_as_percent_of_their_mean_size": 12.1}}, "PBEsol's initial-state shifts of all the Ge atoms, with no hole": [{"layer": "Si₀.₇₅Ge₀.₂₅", "bonded_to": "two Ge and two Si", "atoms": 4, "mean_eV": 0.04, "range_eV": [0.02, 0.07]}, {"layer": "Si₀.₇₅Ge₀.₂₅", "bonded_to": "three Si and one Ge", "atoms": 12, "mean_eV": -0.05, "range_eV": [-0.3, 0.09]}, {"layer": "Si₀.₇₅Ge₀.₂₅", "bonded_to": "four Si", "atoms": 6, "mean_eV": -0.06, "range_eV": [-0.2, 0.03]}], "median minutes for one hole on 32 CPUs, with each functional starting from the last one's orbitals": {"PBEsol": 19.6, "r²SCAN": 12.9, "HSE06": 76.0}, "run_times": ["single points of the ground state in VASP, in PBEsol, then r²SCAN, then HSE06 (289 atoms): 5,301 s on 32 vCPUs (AMD EPYC).", "single points with a core hole in VASP, in PBEsol, then r²SCAN, then HSE06, 5 runs (289 atoms): 4,743 to 8,824 s each on 32 vCPUs (AMD EPYC, Intel Xeon)."]}